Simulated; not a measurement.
{"formula": "Ba2ScMg3Sn4", "space_group": "P-4m2", "property": "electric field gradients and quadrupole couplings", "method": {"name": "r²SCAN", "program": "dft", "known_error": "In our tests on 74 crystals, 83 quadrupole couplings of various elements lay typically 10% from the measured ones, and within 25% four times in five, though small ones can be far off."}, "notes": ["The gradients are for atoms at rest. Vzz is the tensor's principal value of largest size. A coupling is the size of eQVzz/h, for the isotope's tabulated quadrupole moment Q (Stone, IAEA, INDC(NDS)-0833, 2021). A site's number counts its element's sites in the structure's order.", "Spin–orbit coupling is left out, which can move the gradients at and beside Sn. In our tests it moved some heavy elements' by next to nothing, and Bi's in Bi₂Se₃ by over half."], "caution": "Some of these results are doubtful; see the notes after them.", "values": {"sites": {"Ba": {"Vzz_1e21_V_per_m2": -1.31, "asymmetry": 0.16, "isotope": "137Ba", "quadrupole_coupling_size_MHz": 7.45, "highest_NQR_line_MHz": 3.74}, "Sc": {"Vzz_1e21_V_per_m2": 0.6, "asymmetry": 0.0, "Vzz_axis": "along c", "isotope": "45Sc", "quadrupole_coupling_size_MHz": 3.17, "highest_NQR_line_MHz": 0.68}, "Mg1": {"Vzz_1e21_V_per_m2": 0.67, "asymmetry": 0.0, "isotope": "25Mg", "quadrupole_coupling_size_MHz": 3.23, "highest_NQR_line_MHz": 0.968}, "Mg2": {"Vzz_1e21_V_per_m2": -0.32, "asymmetry": 0.24, "isotope": "25Mg", "quadrupole_coupling_size_MHz": 1.53, "highest_NQR_line_MHz": 0.454}, "Sn1": {"Vzz_1e21_V_per_m2": -20.5, "asymmetry": 0.0}, "Sn2": {"Vzz_1e21_V_per_m2": -21.2, "asymmetry": 0.0}, "Sn3": {"Vzz_1e21_V_per_m2": -11.0, "asymmetry": 0.53}}}, "structure": {"cell": {"a": 5.002, "c": 11.906}, "sites": [["Ba", "2g", 0, 0.5, 0.2657], ["Sc", "1a", 0, 0, 0], ["Mg", "1b", 0.5, 0.5, 0], ["Mg", "2g", 0, 0.5, 0.6264], ["Sn", "1c", 0.5, 0.5, 0.5], ["Sn", "1d", 0, 0, 0.5], ["Sn", "2g", 0, 0.5, 0.8675]], "relaxed_in": "r²SCAN", "starting_structure": "a calculated one from the Alexandria database"}, "ground_state": {"method": "r²SCAN", "program": "dft", "energy_above_hull_meV_per_atom": 35, "magnetic_order": "none"}, "notes_on_the_results": {"notes": ["At Sc, a coarser mesh of k-points changes the gradient by 8%.", "At Ba, Mg1, Mg2, Sn1, Sn2 and Sn3, a coarser mesh of k-points may change the gradient by up to a quarter, or by 0.04 × 10²¹ V/m² where it is small."]}, "run_times": {"this_property": ["r²SCAN single point with electric field gradients, 2 runs (10 atoms): 14 s (648 k-points) and 23 s (1,280 k-points) on 16 vCPUs (AMD EPYC)."]}}